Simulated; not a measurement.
{"material": "amorphous Hf₀.₉Ca₀.₁O₁.₉ on 4H-SiC", "family": "amorphous insulators on GaN and silicon carbide", "design": {"channel": "4H-SiC", "host": "Hf", "guest": "Ca", "share": 0.1, "nitrogen": 0}, "what": "one periodic stack of amorphous Hf₀.₉Ca₀.₁O₁.₉ and 4H-SiC(0001), with two interfaces", "formula": "Ca3Hf29C120H24O73Si120", "method": "Quenched from the melt with the learned potential PET-MAD, and partly relaxed in r²SCAN with the channel's inner planes held. The barriers use this stack's line-up, HSE06 edges for the channel, and dielectric-dependent PBE0 edges for the vibrating glass. The channel is two mirrored halves, whose backs are capped with hydrogen and face each other across a gap.", "check_against_measurements": {"summary": "Barriers for holes were compared with 18 photoemission values from three groups, mostly of simple oxides on GaN. A change of insulator within one group's values was 0.63 eV off, against 1.03 eV for predicting no change, but among the metal oxides alone it was hardly better than predicting no change. Barriers for electrons failed the same check (1.6 eV off, no better than no change), and oxynitrides, the interface's own dipole and the other properties are unchecked.", "properties": {"barrier for holes": {"bar": "missed, with an error in a change of 0.63 eV, where 0.5 was allowed and predicting no change gives 1.03", "least_change_taken_as_resolved": "0.65 eV"}}, "failed": {"barrier for electrons": "an error in a change of 1.63 eV, against a bar of 0.50 and 1.60 for predicting no change"}}, "known_limit": "Against 12 measured cases on GaN and SiC, ten of this method's conduction edges were within about 0.8 eV, as often high as low. MgO's was about 3 eV too low, and that of an oxide of Al and Ti 1.5 eV too high. So a change in the barrier for electrons between insulators was no better than predicting none.", "caveats": ["By our own rule, a cell is partly crystallised if its cations' strongest Bragg peak is over half a perfect crystal's. Glassy ones have 0.15 to 0.4 of it, and some lie between.", "The hybrid's gaps of these glasses can miss those of real films by about 2 eV either way. Silica's is 9.9 eV against a measured 8.9 (Afanas'ev and Stesmans, 2000), and MgO's barriers on GaN are 2.3 eV for holes and 0.1 for electrons, against a measured 1.2 and 2.8 (Supardan and colleagues, 2019)."], "against_photoemission": "This very pair wasn't compared. In the check's HfO₂ on 4H-SiC, the insulator's conduction edge over the channel's valence edge is 0.23 eV above one group's measured value, and the barrier for holes is 0.57 eV above one group's measured value. This design may miss by another amount.", "quench_ps": 13.8, "partly_crystallised": false, "strongest_bragg_peak_of_the_cations": 0.322, "barriers_ev": {"electrons": 1.177, "holes": 1.921}, "r2scan_gap_at_one_k_point_ev": 2.404, "largest_force_left_ev_angstrom": 0.094, "structure_from_learned_potential": {"lattice_angstrom": [[9.228, 5.328, 0.0], [-9.228, 5.328, 0.0], [0.0, 0.0, 44.055]], "sites_fractional": [["Si", 0.0035, 0.5039, 0.6228], ["Si", 0.1689, 0.8365, 0.6212], ["Si", 0.004, 0.0072, 0.6218], ["Si", 0.173, 0.338, 0.6205], ["Si", 0.3369, 0.6679, 0.6215], ["Si", 0.3358, 0.1698, 0.6216], ["Si", 0.5073, 0.5079, 0.6214], ["Si", 0.669, 0.8367, 0.6216], ["Si", 0.5024, 0.0048, 0.6208], ["Si", 0.6666, 0.3366, 0.623], ["Si", 0.8371, 0.6733, 0.6223], ["Si", 0.8372, 0.1707, 0.6221], ["C", 0.17, 0.6697, 0.6081], ["C", 0.3351, 0.0031, 0.6074], ["C", 0.1702, 0.1706, 0.6071], ["C", 0.3382, 0.5037, 0.6072], ["C", 0.5019, 0.8361, 0.6076], ["C", 0.5014, 0.3372, 0.6079], ["C", 0.6714, 0.6721, 0.6072], ["C", 0.8356, 0.0031, 0.608], ["C", 0.6703, 0.1714, 0.6082], ["C", 0.8357, 0.5037, 0.6091], ["C", 0.0033, 0.8388, 0.6079], ["C", 0.0041, 0.3376, 0.608], ["Si", 0.1671, 0.667, 0.565], ["Si", 0.3334, 0.0004, 0.5646], ["Si", 0.1672, 0.1672, 0.5645], ["Si", 0.3342, 0.5006, 0.5645], ["Si", 0.5002, 0.8336, 0.5647], ["Si", 0.5001, 0.3339, 0.565], ["Si", 0.6675, 0.6675, 0.5647], ["Si", 0.8336, 0.0003, 0.565], ["Si", 0.6675, 0.1677, 0.5651], ["Si", 0.8335, 0.5005, 0.5655], ["Si", 0.0003, 0.8342, 0.5649], ["Si", 0.0005, 0.3341, 0.565], ["C", 0.1667, 0.5, 0.5507], ["C", 0.3333, 0.8333, 0.5507], ["C", 0.1667, 1.0, 0.5507], ["C", 0.3333, 0.3333, 0.5507], ["C", 0.5, 0.6667, 0.5507], ["C", 0.5, 0.1667, 0.5507], ["C", 0.6667, 0.5, 0.5507], ["C", 0.8333, 0.8333, 0.5507], ["C", 0.6667, 1.0, 0.5507], ["C", 0.8333, 0.3333, 0.5507], ["C", 0.0, 0.6667, 0.5507], ["C", 0.0, 0.1667, 0.5507], ["Si", 0.1667, 0.5, 0.5077], ["Si", 0.3333, 0.8333, 0.5077], ["Si", 0.1667, 1.0, 0.5077], ["Si", 0.3333, 0.3333, 0.5077], ["Si", 0.5, 0.6667, 0.5077], ["Si", 0.5, 0.1667, 0.5077], ["Si", 0.6667, 0.5, 0.5077], ["Si", 0.8333, 0.8333, 0.5077], ["Si", 0.6667, 1.0, 0.5077], ["Si", 0.8333, 0.3333, 0.5077], ["Si", 0.0, 0.6667, 0.5077], ["Si", 0.0, 0.1667, 0.5077], ["C", 0.1667, 0.6667, 0.4934], ["C", 0.3333, 0.0, 0.4934], ["C", 0.1667, 0.1667, 0.4934], ["C", 0.3333, 0.5, 0.4934], ["C", 0.5, 0.8333, 0.4934], ["C", 0.5, 0.3333, 0.4934], ["C", 0.6667, 0.6667, 0.4934], ["C", 0.8333, 0.0, 0.4934], ["C", 0.6667, 0.1667, 0.4934], ["C", 0.8333, 0.5, 0.4934], ["C", 0.0, 0.8333, 0.4934], ["C", 0.0, 0.3333, 0.4934], ["Si", 0.1667, 0.6667, 0.4506], ["Si", 0.3333, 0.0, 0.4506], ["Si", 0.1667, 0.1667, 0.4506], ["Si", 0.3333, 0.5, 0.4506], ["Si", 0.5, 0.8333, 0.4506], ["Si", 0.5, 0.3333, 0.4506], ["Si", 0.6667, 0.6667, 0.4506], ["Si", 0.8333, 0.0, 0.4506], ["Si", 0.6667, 0.1667, 0.4506], ["Si", 0.8333, 0.5, 0.4506], ["Si", 0.0, 0.8333, 0.4506], ["Si", 0.0, 0.3333, 0.4506], ["C", 1.0, 0.5, 0.4364], ["C", 0.1667, 0.8333, 0.4364], ["C", 0.0, 0.0, 0.4364], ["C", 0.1667, 0.3333, 0.4364], ["C", 0.3333, 0.6667, 0.4364], ["C", 0.3333, 0.1667, 0.4364], ["C", 0.5, 0.5, 0.4364], ["C", 0.6667, 0.8333, 0.4364], ["C", 0.5, 1.0, 0.4364], ["C", 0.6667, 0.3333, 0.4364], ["C", 0.8333, 0.6667, 0.4364], ["C", 0.8333, 0.1667, 0.4364], ["Si", 1.0, 0.5, 0.3934], ["Si", 0.1667, 0.8333, 0.3934], ["Si", 0.0, 0.0, 0.3934], ["Si", 0.1667, 0.3333, 0.3934], ["Si", 0.3333, 0.6667, 0.3934], ["Si", 0.3333, 0.1667, 0.3934], ["Si", 0.5, 0.5, 0.3934], ["Si", 0.6667, 0.8333, 0.3934], ["Si", 0.5, 1.0, 0.3934], ["Si", 0.6667, 0.3333, 0.3934], ["Si", 0.8333, 0.6667, 0.3934], ["Si", 0.8333, 0.1667, 0.3934], ["C", 0.1667, 0.6667, 0.3791], ["C", 0.3333, 0.0, 0.3791], ["C", 0.1667, 0.1667, 0.3791], ["C", 0.3333, 0.5, 0.3791], ["C", 0.5, 0.8333, 0.3791], ["C", 0.5, 0.3333, 0.3791], ["C", 0.6667, 0.6667, 0.3791], ["C", 0.8333, 0.0, 0.3791], ["C", 0.6667, 0.1667, 0.3791], ["C", 0.8333, 0.5, 0.3791], ["C", 0.0, 0.8333, 0.3791], ["C", 0.0, 0.3333, 0.3791], ["H", 0.1667, 0.6667, 0.3548], ["H", 0.3333, 0.0, 0.3548], ["H", 0.1667, 0.1667, 0.3548], ["H", 0.3333, 0.5, 0.3548], ["H", 0.5, 0.8333, 0.3548], ["H", 0.5, 0.3333, 0.3548], ["H", 0.6667, 0.6667, 0.3548], ["H", 0.8333, 0.0, 0.3548], ["H", 0.6667, 0.1667, 0.3548], ["H", 0.8333, 0.5, 0.3548], ["H", 0.0, 0.8333, 0.3548], ["H", 0.0, 0.3333, 0.3548], ["Si", 0.997, 0.4975, 0.0005], ["Si", 0.1658, 0.8339, 0.0013], ["Si", 0.001, 0.0058, 0.0015], ["Si", 0.165, 0.3328, 0.9993], ["Si", 0.3323, 0.6695, 0.9986], ["Si", 0.335, 0.1667, 0.0003], ["Si", 0.5029, 0.5012, 0.9985], ["Si", 0.6663, 0.8345, 0.9983], ["Si", 0.5029, 0.0039, 0.9981], ["Si", 0.6658, 0.3351, 0.9997], ["Si", 0.8323, 0.6701, 0.0012], ["Si", 0.8359, 0.1656, 0.9976], ["C", 0.1652, 0.6662, 0.014], ["C", 0.334, 0.9997, 0.0138], ["C", 0.1692, 0.1697, 0.0148], ["C", 0.3344, 0.5022, 0.0122], ["C", 0.4985, 0.835, 0.013], ["C", 0.5004, 0.3348, 0.0143], ["C", 0.6651, 0.6669, 0.0141], ["C", 0.8324, 0.0007, 0.0142], ["C", 0.6698, 0.1694, 0.0129], ["C", 0.8324, 0.5016, 0.014], ["C", 0.0003, 0.8362, 0.0145], ["C", 0.9995, 0.3328, 0.0137], ["Si", 0.1669, 0.6666, 0.0572], ["Si", 0.3338, 1.0, 0.057], ["Si", 0.1673, 0.1676, 0.0573], ["Si", 0.3339, 0.5006, 0.0563], ["Si", 0.4997, 0.8337, 0.0563], ["Si", 0.5002, 0.3339, 0.0571], ["Si", 0.6659, 0.6665, 0.0569], ["Si", 0.8327, 0.0003, 0.0569], ["Si", 0.6675, 0.1669, 0.0564], ["Si", 0.8328, 0.4999, 0.0572], ["Si", 0.9999, 0.8339, 0.0575], ["Si", 0.9996, 0.3327, 0.0568], ["C", 0.1667, 0.5, 0.0713], ["C", 0.3333, 0.8333, 0.0713], ["C", 0.1667, 1.0, 0.0713], ["C", 0.3333, 0.3333, 0.0713], ["C", 0.5, 0.6667, 0.0713], ["C", 0.5, 0.1667, 0.0713], ["C", 0.6667, 0.5, 0.0713], ["C", 0.8333, 0.8333, 0.0713], ["C", 0.6667, 1.0, 0.0713], ["C", 0.8333, 0.3333, 0.0713], ["C", 0.0, 0.6667, 0.0713], ["C", 0.0, 0.1667, 0.0713], ["Si", 0.1667, 0.5, 0.1143], ["Si", 0.3333, 0.8333, 0.1143], ["Si", 0.1667, 1.0, 0.1143], ["Si", 0.3333, 0.3333, 0.1143], ["Si", 0.5, 0.6667, 0.1143], ["Si", 0.5, 0.1667, 0.1143], ["Si", 0.6667, 0.5, 0.1143], ["Si", 0.8333, 0.8333, 0.1143], ["Si", 0.6667, 1.0, 0.1143], ["Si", 0.8333, 0.3333, 0.1143], ["Si", 0.0, 0.6667, 0.1143], ["Si", 0.0, 0.1667, 0.1143], ["C", 0.1667, 0.6667, 0.1286], ["C", 0.3333, 0.0, 0.1286], ["C", 0.1667, 0.1667, 0.1286], ["C", 0.3333, 0.5, 0.1286], ["C", 0.5, 0.8333, 0.1286], ["C", 0.5, 0.3333, 0.1286], ["C", 0.6667, 0.6667, 0.1286], ["C", 0.8333, 0.0, 0.1286], ["C", 0.6667, 0.1667, 0.1286], ["C", 0.8333, 0.5, 0.1286], ["C", 0.0, 0.8333, 0.1286], ["C", 0.0, 0.3333, 0.1286], ["Si", 0.1667, 0.6667, 0.1715], ["Si", 0.3333, 0.0, 0.1715], ["Si", 0.1667, 0.1667, 0.1715], ["Si", 0.3333, 0.5, 0.1715], ["Si", 0.5, 0.8333, 0.1715], ["Si", 0.5, 0.3333, 0.1715], ["Si", 0.6667, 0.6667, 0.1715], ["Si", 0.8333, 0.0, 0.1715], ["Si", 0.6667, 0.1667, 0.1715], ["Si", 0.8333, 0.5, 0.1715], ["Si", 0.0, 0.8333, 0.1715], ["Si", 0.0, 0.3333, 0.1715], ["C", 1.0, 0.5, 0.1856], ["C", 0.1667, 0.8333, 0.1856], ["C", 0.0, 0.0, 0.1856], ["C", 0.1667, 0.3333, 0.1856], ["C", 0.3333, 0.6667, 0.1856], ["C", 0.3333, 0.1667, 0.1856], ["C", 0.5, 0.5, 0.1856], ["C", 0.6667, 0.8333, 0.1856], ["C", 0.5, 1.0, 0.1856], ["C", 0.6667, 0.3333, 0.1856], ["C", 0.8333, 0.6667, 0.1856], ["C", 0.8333, 0.1667, 0.1856], ["Si", 1.0, 0.5, 0.2286], ["Si", 0.1667, 0.8333, 0.2286], ["Si", 0.0, 0.0, 0.2286], ["Si", 0.1667, 0.3333, 0.2286], ["Si", 0.3333, 0.6667, 0.2286], ["Si", 0.3333, 0.1667, 0.2286], ["Si", 0.5, 0.5, 0.2286], ["Si", 0.6667, 0.8333, 0.2286], ["Si", 0.5, 1.0, 0.2286], ["Si", 0.6667, 0.3333, 0.2286], ["Si", 0.8333, 0.6667, 0.2286], ["Si", 0.8333, 0.1667, 0.2286], ["C", 0.1667, 0.6667, 0.2429], ["C", 0.3333, 0.0, 0.2429], ["C", 0.1667, 0.1667, 0.2429], ["C", 0.3333, 0.5, 0.2429], ["C", 0.5, 0.8333, 0.2429], ["C", 0.5, 0.3333, 0.2429], ["C", 0.6667, 0.6667, 0.2429], ["C", 0.8333, 0.0, 0.2429], ["C", 0.6667, 0.1667, 0.2429], ["C", 0.8333, 0.5, 0.2429], ["C", 0.0, 0.8333, 0.2429], ["C", 0.0, 0.3333, 0.2429], ["H", 0.1667, 0.6667, 0.2672], ["H", 0.3333, 0.0, 0.2672], ["H", 0.1667, 0.1667, 0.2672], ["H", 0.3333, 0.5, 0.2672], ["H", 0.5, 0.8333, 0.2672], ["H", 0.5, 0.3333, 0.2672], ["H", 0.6667, 0.6667, 0.2672], ["H", 0.8333, 0.0, 0.2672], ["H", 0.6667, 0.1667, 0.2672], ["H", 0.8333, 0.5, 0.2672], ["H", 0.0, 0.8333, 0.2672], ["H", 0.0, 0.3333, 0.2672], ["O", 0.1539, 0.1524, 0.9126], ["Hf", 0.3593, 0.9149, 0.7454], ["O", 0.1896, 0.8542, 0.7731], ["O", 0.3139, 0.6701, 0.9602], ["Hf", 0.696, 0.1665, 0.7542], ["O", 0.4147, 0.773, 0.763], ["Hf", 0.1668, 0.0007, 0.6878], ["Hf", 0.9993, 0.8573, 0.9365], ["O", 0.0137, 0.3353, 0.906], ["O", 0.7211, 0.1669, 0.8438], ["O", 0.4262, 0.3714, 0.7083], ["Hf", 0.5123, 0.2546, 0.695], ["O", 0.6047, 0.5375, 0.8342], ["O", 0.7854, 0.8824, 0.7179], ["O", 0.8515, 0.1624, 0.9607], ["O", 0.8369, 0.6893, 0.6592], ["Hf", 0.186, 0.4703, 0.8775], ["Hf", 0.5446, 0.0031, 0.8638], ["Hf", 0.608, 0.8107, 0.7513], ["Hf", 0.3544, 0.4876, 0.6899], ["O", 0.6467, 0.3303, 0.6594], ["O", 0.8985, 0.0915, 0.8758], ["O", 0.1779, 0.6416, 0.8938], ["O", 0.4986, 0.0689, 0.773], ["Hf", 0.7188, 0.5193, 0.9299], ["O", 0.3496, 0.0591, 0.7124], ["Hf", 0.2823, 0.0896, 0.8776], ["Hf", 0.9809, 0.4999, 0.8156], ["O", 0.1343, 0.6972, 0.8314], ["O", 0.0284, 0.3675, 0.844], ["Ca", 0.5143, 0.7066, 0.9274], ["O", 0.4178, 0.0859, 0.8427], ["O", 0.1482, 0.5206, 0.7882], ["Hf", 0.0516, 0.3883, 0.7543], ["Ca", 0.3885, 0.6484, 0.8073], ["O", 0.1599, 0.413, 0.7121], ["O", 0.0203, 0.03, 0.6592], ["O", 0.7729, 0.8886, 0.8272], ["O", 0.938, 0.6497, 0.9156], ["O", 0.8359, 0.6792, 0.9633], ["O", 0.7818, 0.6248, 0.7255], ["O", 0.3441, 0.1705, 0.9632], ["O", 0.8971, 0.5017, 0.8573], ["O", 0.9202, 0.8603, 0.7716], ["Hf", 0.7789, 0.8756, 0.8733], ["O", 0.5059, 0.4934, 0.9603], ["O", 0.8641, 0.3274, 0.7799], ["O", 0.1857, 0.3424, 0.6584], ["O", 0.307, 0.2674, 0.8578], ["O", 0.5003, 0.0017, 0.658], ["Hf", 0.9413, 0.0357, 0.7505], ["O", 0.6361, 0.6003, 0.9009], ["O", 0.0667, 0.8154, 0.7127], ["O", 0.6616, 0.829, 0.9625], ["O", 0.6928, 0.1196, 0.9036], ["Hf", 0.0303, 0.7256, 0.8699], ["O", 0.0159, 0.515, 0.6599], ["O", 0.6603, 0.8345, 0.6593], ["Hf", 0.9546, 0.7043, 0.7531], ["O", 0.895, 0.2026, 0.7259], ["Hf", 0.7609, 0.7019, 0.813], ["O", 0.88, 0.605, 0.794], ["O", 0.3304, 0.1575, 0.6591], ["O", 0.0842, 0.1019, 0.7139], ["O", 0.0554, 0.2157, 0.7743], ["O", 0.4618, 0.2908, 0.9076], ["Hf", 0.9575, 0.134, 0.9252], ["O", 0.8656, 0.907, 0.9158], ["O", 0.7518, 0.0079, 0.7697], ["O", 0.8544, 0.1746, 0.6589], ["O", 0.0106, 0.0141, 0.9643], ["O", 0.5822, 0.8422, 0.8807], ["Hf", 0.473, 0.4571, 0.8692], ["O", 0.5754, 0.975, 0.7224], ["O", 0.4291, 0.8581, 0.8297], ["O", 0.3352, 0.4699, 0.9066], ["O", 0.163, 0.3214, 0.962], ["O", 0.4217, 0.0268, 0.8977], ["O", 0.0207, 0.5614, 0.733], ["O", 0.5098, 0.0225, 0.9614], ["Hf", 0.1042, 0.6602, 0.6932], ["O", 0.7333, 0.3693, 0.9058], ["O", 0.8654, 0.7478, 0.8568], ["O", 0.5178, 0.527, 0.6586], ["Hf", 0.5659, 0.1702, 0.9283], ["O", 0.6563, 0.2768, 0.7244], ["Hf", 0.2832, 0.9108, 0.8173], ["Hf", 0.1386, 0.6528, 0.9384], ["Hf", 0.8404, 0.2986, 0.8783], ["O", 0.6623, 0.344, 0.962], ["O", 0.5158, 0.678, 0.7095], ["Hf", 0.5041, 0.8561, 0.6846], ["O", 0.3449, 0.6621, 0.6592], ["O", 0.9962, 0.4983, 0.963], ["O", 0.6057, 0.6806, 0.7823], ["O", 0.1476, 0.9313, 0.8463], ["O", 0.1616, 0.8364, 0.6589], ["O", 0.3575, 0.5438, 0.8511], ["O", 0.3076, 0.775, 0.7066], ["Ca", 0.9043, 0.1355, 0.8218], ["Hf", 0.0096, 0.2132, 0.6881], ["O", 0.1516, 0.8228, 0.9628], ["Hf", 0.3189, 0.3123, 0.9368], ["Hf", 0.7184, 0.7022, 0.6928], ["O", 0.1347, 0.8934, 0.9021]]}, "structure_after_r2scan": {"lattice_angstrom": [[9.228, 5.328, 0.0], [-9.228, 5.328, 0.0], [0.0, 0.0, 44.055]], "sites_fractional": [["Si", 0.0005, 0.498, 0.6227], ["Si", 0.1665, 0.8299, 0.6215], ["Si", 0.0016, 0.0015, 0.6219], ["Si", 0.1697, 0.3321, 0.6207], ["Si", 0.3333, 0.6614, 0.6216], ["Si", 0.3324, 0.1632, 0.622], ["Si", 0.5047, 0.502, 0.6216], ["Si", 0.6669, 0.8313, 0.6221], ["Si", 0.5006, 0.9999, 0.6218], ["Si", 0.6643, 0.3316, 0.6233], ["Si", 0.8351, 0.6681, 0.6224], ["Si", 0.8355, 0.1661, 0.6225], ["C", 0.1675, 0.6644, 0.608], ["C", 0.3334, 0.9979, 0.6078], ["C", 0.1679, 0.1655, 0.6073], ["C", 0.3357, 0.4982, 0.6074], ["C", 0.4998, 0.8317, 0.6081], ["C", 0.4987, 0.3318, 0.6082], ["C", 0.6692, 0.6673, 0.6074], ["C", 0.8334, 0.9983, 0.6083], ["C", 0.6683, 0.1667, 0.6086], ["C", 0.8333, 0.499, 0.6091], ["C", 0.0016, 0.8341, 0.6081], ["C", 0.0019, 0.3328, 0.608], ["Si", 0.1668, 0.6662, 0.565], ["Si", 0.3333, 0.9996, 0.5649], ["Si", 0.167, 0.1664, 0.5647], ["Si", 0.3337, 0.4996, 0.5646], ["Si", 0.4998, 0.833, 0.565], ["Si", 0.4995, 0.3329, 0.5652], ["Si", 0.6672, 0.6668, 0.5648], ["Si", 0.8332, 0.9994, 0.5651], ["Si", 0.6671, 0.1668, 0.5653], ["Si", 0.833, 0.4996, 0.5656], ["Si", 0.0001, 0.8335, 0.565], ["Si", 0.0001, 0.3333, 0.565], ["C", 0.1667, 0.5, 0.5507], ["C", 0.3333, 0.8333, 0.5507], ["C", 0.1667, 1.0, 0.5507], ["C", 0.3333, 0.3333, 0.5507], ["C", 0.5, 0.6667, 0.5507], ["C", 0.5, 0.1667, 0.5507], ["C", 0.6667, 0.5, 0.5507], ["C", 0.8333, 0.8333, 0.5507], ["C", 0.6667, 1.0, 0.5507], ["C", 0.8333, 0.3333, 0.5507], ["C", 0.0, 0.6667, 0.5507], ["C", 0.0, 0.1667, 0.5507], ["Si", 0.1667, 0.5, 0.5077], ["Si", 0.3333, 0.8333, 0.5077], ["Si", 0.1667, 1.0, 0.5077], ["Si", 0.3333, 0.3333, 0.5077], ["Si", 0.5, 0.6667, 0.5077], ["Si", 0.5, 0.1667, 0.5077], ["Si", 0.6667, 0.5, 0.5077], ["Si", 0.8333, 0.8333, 0.5077], ["Si", 0.6667, 1.0, 0.5077], ["Si", 0.8333, 0.3333, 0.5077], ["Si", 0.0, 0.6667, 0.5077], ["Si", 0.0, 0.1667, 0.5077], ["C", 0.1667, 0.6667, 0.4934], ["C", 0.3333, 0.0, 0.4934], ["C", 0.1667, 0.1667, 0.4934], ["C", 0.3333, 0.5, 0.4934], ["C", 0.5, 0.8333, 0.4934], ["C", 0.5, 0.3333, 0.4934], ["C", 0.6667, 0.6667, 0.4934], ["C", 0.8333, 0.0, 0.4934], ["C", 0.6667, 0.1667, 0.4934], ["C", 0.8333, 0.5, 0.4934], ["C", 0.0, 0.8333, 0.4934], ["C", 0.0, 0.3333, 0.4934], ["Si", 0.1667, 0.6667, 0.4506], ["Si", 0.3333, 0.0, 0.4506], ["Si", 0.1667, 0.1667, 0.4506], ["Si", 0.3333, 0.5, 0.4506], ["Si", 0.5, 0.8333, 0.4506], ["Si", 0.5, 0.3333, 0.4506], ["Si", 0.6667, 0.6667, 0.4506], ["Si", 0.8333, 0.0, 0.4506], ["Si", 0.6667, 0.1667, 0.4506], ["Si", 0.8333, 0.5, 0.4506], ["Si", 0.0, 0.8333, 0.4506], ["Si", 0.0, 0.3333, 0.4506], ["C", 1.0, 0.5, 0.4364], ["C", 0.1667, 0.8333, 0.4364], ["C", 0.0, 0.0, 0.4364], ["C", 0.1667, 0.3333, 0.4364], ["C", 0.3333, 0.6667, 0.4364], ["C", 0.3333, 0.1667, 0.4364], ["C", 0.5, 0.5, 0.4364], ["C", 0.6667, 0.8333, 0.4364], ["C", 0.5, 1.0, 0.4364], ["C", 0.6667, 0.3333, 0.4364], ["C", 0.8333, 0.6667, 0.4364], ["C", 0.8333, 0.1667, 0.4364], ["Si", 1.0, 0.5, 0.3934], ["Si", 0.1667, 0.8333, 0.3934], ["Si", 0.0, 0.0, 0.3934], ["Si", 0.1667, 0.3333, 0.3934], ["Si", 0.3333, 0.6667, 0.3934], ["Si", 0.3333, 0.1667, 0.3934], ["Si", 0.5, 0.5, 0.3934], ["Si", 0.6667, 0.8333, 0.3934], ["Si", 0.5, 1.0, 0.3934], ["Si", 0.6667, 0.3333, 0.3934], ["Si", 0.8333, 0.6667, 0.3934], ["Si", 0.8333, 0.1667, 0.3934], ["C", 0.1667, 0.6667, 0.3791], ["C", 0.3333, 0.0, 0.3791], ["C", 0.1667, 0.1667, 0.3791], ["C", 0.3333, 0.5, 0.3791], ["C", 0.5, 0.8333, 0.3791], ["C", 0.5, 0.3333, 0.3791], ["C", 0.6667, 0.6667, 0.3791], ["C", 0.8333, 0.0, 0.3791], ["C", 0.6667, 0.1667, 0.3791], ["C", 0.8333, 0.5, 0.3791], ["C", 0.0, 0.8333, 0.3791], ["C", 0.0, 0.3333, 0.3791], ["H", 0.1667, 0.6667, 0.3548], ["H", 0.3333, 0.0, 0.3548], ["H", 0.1667, 0.1667, 0.3548], ["H", 0.3333, 0.5, 0.3548], ["H", 0.5, 0.8333, 0.3548], ["H", 0.5, 0.3333, 0.3548], ["H", 0.6667, 0.6667, 0.3548], ["H", 0.8333, 0.0, 0.3548], ["H", 0.6667, 0.1667, 0.3548], ["H", 0.8333, 0.5, 0.3548], ["H", 0.0, 0.8333, 0.3548], ["H", 0.0, 0.3333, 0.3548], ["Si", 0.9971, 0.4986, 0.0003], ["Si", 0.1624, 0.8325, 0.0013], ["Si", 0.9966, 0.0018, 0.0008], ["Si", 0.1672, 0.3316, 0.9997], ["Si", 0.3287, 0.6678, 0.9987], ["Si", 0.3345, 0.1653, 0.0014], ["Si", 0.5026, 0.501, 0.9985], ["Si", 0.6678, 0.8402, 0.9974], ["Si", 0.4996, 0.0017, 0.9997], ["Si", 0.6642, 0.3334, 0.001], ["Si", 0.83, 0.6681, 0.0003], ["Si", 0.833, 0.1674, 1.0], ["C", 0.1641, 0.6663, 0.0143], ["C", 0.3313, 0.9975, 0.0145], ["C", 0.1664, 0.1656, 0.0146], ["C", 0.3341, 0.5023, 0.0124], ["C", 0.4978, 0.8331, 0.0127], ["C", 0.4991, 0.3346, 0.0148], ["C", 0.6649, 0.6701, 0.0133], ["C", 0.8315, 0.0014, 0.0146], ["C", 0.6664, 0.1679, 0.0143], ["C", 0.8317, 0.5009, 0.0141], ["C", 0.9973, 0.8343, 0.0144], ["C", 0.0007, 0.334, 0.0137], ["Si", 0.1666, 0.6665, 0.0572], ["Si", 0.3329, 0.9992, 0.0573], ["Si", 0.1664, 0.1663, 0.0572], ["Si", 0.3339, 0.5008, 0.0563], ["Si", 0.4997, 0.8329, 0.0563], ["Si", 0.4999, 0.334, 0.0573], ["Si", 0.666, 0.6675, 0.0565], ["Si", 0.8326, 0.9998, 0.057], ["Si", 0.6667, 0.1667, 0.057], ["Si", 0.8329, 0.5, 0.0571], ["Si", 0.9993, 0.8335, 0.0573], ["Si", 0.0001, 0.3333, 0.0568], ["C", 0.1667, 0.5, 0.0713], ["C", 0.3333, 0.8333, 0.0713], ["C", 0.1667, 1.0, 0.0713], ["C", 0.3333, 0.3333, 0.0713], ["C", 0.5, 0.6667, 0.0713], ["C", 0.5, 0.1667, 0.0713], ["C", 0.6667, 0.5, 0.0713], ["C", 0.8333, 0.8333, 0.0713], ["C", 0.6667, 1.0, 0.0713], ["C", 0.8333, 0.3333, 0.0713], ["C", 0.0, 0.6667, 0.0713], ["C", 0.0, 0.1667, 0.0713], ["Si", 0.1667, 0.5, 0.1143], ["Si", 0.3333, 0.8333, 0.1143], ["Si", 0.1667, 1.0, 0.1143], ["Si", 0.3333, 0.3333, 0.1143], ["Si", 0.5, 0.6667, 0.1143], ["Si", 0.5, 0.1667, 0.1143], ["Si", 0.6667, 0.5, 0.1143], ["Si", 0.8333, 0.8333, 0.1143], ["Si", 0.6667, 1.0, 0.1143], ["Si", 0.8333, 0.3333, 0.1143], ["Si", 0.0, 0.6667, 0.1143], ["Si", 0.0, 0.1667, 0.1143], ["C", 0.1667, 0.6667, 0.1286], ["C", 0.3333, 0.0, 0.1286], ["C", 0.1667, 0.1667, 0.1286], ["C", 0.3333, 0.5, 0.1286], ["C", 0.5, 0.8333, 0.1286], ["C", 0.5, 0.3333, 0.1286], ["C", 0.6667, 0.6667, 0.1286], ["C", 0.8333, 0.0, 0.1286], ["C", 0.6667, 0.1667, 0.1286], ["C", 0.8333, 0.5, 0.1286], ["C", 0.0, 0.8333, 0.1286], ["C", 0.0, 0.3333, 0.1286], ["Si", 0.1667, 0.6667, 0.1715], ["Si", 0.3333, 0.0, 0.1715], ["Si", 0.1667, 0.1667, 0.1715], ["Si", 0.3333, 0.5, 0.1715], ["Si", 0.5, 0.8333, 0.1715], ["Si", 0.5, 0.3333, 0.1715], ["Si", 0.6667, 0.6667, 0.1715], ["Si", 0.8333, 0.0, 0.1715], ["Si", 0.6667, 0.1667, 0.1715], ["Si", 0.8333, 0.5, 0.1715], ["Si", 0.0, 0.8333, 0.1715], ["Si", 0.0, 0.3333, 0.1715], ["C", 1.0, 0.5, 0.1856], ["C", 0.1667, 0.8333, 0.1856], ["C", 0.0, 0.0, 0.1856], ["C", 0.1667, 0.3333, 0.1856], ["C", 0.3333, 0.6667, 0.1856], ["C", 0.3333, 0.1667, 0.1856], ["C", 0.5, 0.5, 0.1856], ["C", 0.6667, 0.8333, 0.1856], ["C", 0.5, 1.0, 0.1856], ["C", 0.6667, 0.3333, 0.1856], ["C", 0.8333, 0.6667, 0.1856], ["C", 0.8333, 0.1667, 0.1856], ["Si", 1.0, 0.5, 0.2286], ["Si", 0.1667, 0.8333, 0.2286], ["Si", 0.0, 0.0, 0.2286], ["Si", 0.1667, 0.3333, 0.2286], ["Si", 0.3333, 0.6667, 0.2286], ["Si", 0.3333, 0.1667, 0.2286], ["Si", 0.5, 0.5, 0.2286], ["Si", 0.6667, 0.8333, 0.2286], ["Si", 0.5, 1.0, 0.2286], ["Si", 0.6667, 0.3333, 0.2286], ["Si", 0.8333, 0.6667, 0.2286], ["Si", 0.8333, 0.1667, 0.2286], ["C", 0.1667, 0.6667, 0.2429], ["C", 0.3333, 0.0, 0.2429], ["C", 0.1667, 0.1667, 0.2429], ["C", 0.3333, 0.5, 0.2429], ["C", 0.5, 0.8333, 0.2429], ["C", 0.5, 0.3333, 0.2429], ["C", 0.6667, 0.6667, 0.2429], ["C", 0.8333, 0.0, 0.2429], ["C", 0.6667, 0.1667, 0.2429], ["C", 0.8333, 0.5, 0.2429], ["C", 0.0, 0.8333, 0.2429], ["C", 0.0, 0.3333, 0.2429], ["H", 0.1667, 0.6667, 0.2672], ["H", 0.3333, 0.0, 0.2672], ["H", 0.1667, 0.1667, 0.2672], ["H", 0.3333, 0.5, 0.2672], ["H", 0.5, 0.8333, 0.2672], ["H", 0.5, 0.3333, 0.2672], ["H", 0.6667, 0.6667, 0.2672], ["H", 0.8333, 0.0, 0.2672], ["H", 0.6667, 0.1667, 0.2672], ["H", 0.8333, 0.5, 0.2672], ["H", 0.0, 0.8333, 0.2672], ["H", 0.0, 0.3333, 0.2672], ["O", 0.1459, 0.0631, 0.9148], ["Hf", 0.3482, 0.8899, 0.7462], ["O", 0.1743, 0.8181, 0.7736], ["O", 0.3096, 0.6697, 0.9603], ["Hf", 0.6841, 0.1355, 0.7524], ["O", 0.403, 0.749, 0.7654], ["Hf", 0.1603, 0.981, 0.6883], ["Hf", 0.9997, 0.8508, 0.934], ["O", 0.9787, 0.2525, 0.9057], ["O", 0.6836, 0.1269, 0.8463], ["O", 0.4261, 0.3554, 0.7078], ["Hf", 0.506, 0.2325, 0.6943], ["O", 0.5706, 0.4946, 0.8339], ["O", 0.7721, 0.8528, 0.7186], ["O", 0.8351, 0.1638, 0.9632], ["O", 0.8356, 0.6808, 0.6595], ["Hf", 0.1508, 0.4071, 0.8795], ["Hf", 0.5157, 0.9572, 0.865], ["Hf", 0.5909, 0.7783, 0.7514], ["Hf", 0.3462, 0.4662, 0.6902], ["O", 0.6438, 0.3238, 0.6598], ["O", 0.8343, 0.0185, 0.8733], ["O", 0.1276, 0.568, 0.8947], ["O", 0.4914, 0.0453, 0.7723], ["Hf", 0.6959, 0.4984, 0.9305], ["O", 0.3408, 0.0377, 0.7129], ["Hf", 0.251, 0.026, 0.877], ["Hf", 0.955, 0.4501, 0.8153], ["O", 0.1064, 0.643, 0.8327], ["O", 0.9907, 0.3135, 0.8453], ["Ca", 0.4954, 0.6716, 0.9311], ["O", 0.3829, 0.0267, 0.8423], ["O", 0.1306, 0.4796, 0.7896], ["Hf", 0.0388, 0.3523, 0.7548], ["Ca", 0.3764, 0.6024, 0.8082], ["O", 0.1542, 0.3818, 0.7138], ["O", 0.0156, 0.019, 0.6595], ["O", 0.714, 0.82, 0.8272], ["O", 0.9075, 0.6277, 0.9146], ["O", 0.8288, 0.6711, 0.9629], ["O", 0.7706, 0.5978, 0.7245], ["O", 0.346, 0.1638, 0.9644], ["O", 0.862, 0.4517, 0.8562], ["O", 0.9059, 0.8272, 0.7723], ["Hf", 0.7293, 0.8045, 0.8731], ["O", 0.5151, 0.4996, 0.9609], ["O", 0.8475, 0.2907, 0.7798], ["O", 0.1794, 0.3304, 0.6586], ["O", 0.2894, 0.221, 0.8656], ["O", 0.4972, 0.9942, 0.6593], ["Hf", 0.9274, 0.0018, 0.7505], ["O", 0.6185, 0.586, 0.8989], ["O", 0.058, 0.7948, 0.7137], ["O", 0.673, 0.8581, 0.9604], ["O", 0.6795, 0.0822, 0.9092], ["Hf", 0.9937, 0.6677, 0.87], ["O", 0.01, 0.5027, 0.6597], ["O", 0.6554, 0.8233, 0.6598], ["Hf", 0.9393, 0.6707, 0.753], ["O", 0.8833, 0.1709, 0.7257], ["Hf", 0.7308, 0.6502, 0.8118], ["O", 0.8606, 0.564, 0.7931], ["O", 0.3231, 0.145, 0.6596], ["O", 0.0738, 0.0751, 0.7148], ["O", 0.0387, 0.1804, 0.7748], ["O", 0.4773, 0.3056, 0.9141], ["Hf", 0.8379, 0.0491, 0.9283], ["O", 0.8387, 0.8593, 0.9143], ["O", 0.7374, 0.9746, 0.7705], ["O", 0.8522, 0.1675, 0.6593], ["O", 0.987, 0.997, 0.9633], ["O", 0.543, 0.7981, 0.8853], ["Hf", 0.4501, 0.4216, 0.8712], ["O", 0.5634, 0.9463, 0.7229], ["O", 0.4019, 0.8057, 0.8321], ["O", 0.311, 0.4305, 0.908], ["O", 0.1763, 0.3185, 0.9631], ["O", 0.4199, 0.0214, 0.8984], ["O", 0.0129, 0.5358, 0.7329], ["O", 0.5026, 0.0149, 0.9631], ["Hf", 0.0949, 0.6423, 0.6936], ["O", 0.7266, 0.3405, 0.9081], ["O", 0.8385, 0.7008, 0.8544], ["O", 0.5138, 0.5178, 0.6589], ["Hf", 0.5555, 0.1617, 0.9309], ["O", 0.6487, 0.2521, 0.7236], ["Hf", 0.2502, 0.8487, 0.8181], ["Hf", 0.1377, 0.654, 0.9363], ["Hf", 0.8163, 0.2574, 0.879], ["O", 0.6596, 0.3359, 0.9635], ["O", 0.5027, 0.6569, 0.7096], ["Hf", 0.4938, 0.8373, 0.684], ["O", 0.3379, 0.65, 0.6593], ["O", 0.0008, 0.5053, 0.9629], ["O", 0.5848, 0.6345, 0.7792], ["O", 0.1134, 0.8743, 0.8472], ["O", 0.158, 0.8231, 0.6592], ["O", 0.3194, 0.4858, 0.8517], ["O", 0.2978, 0.7523, 0.7075], ["Ca", 0.851, 0.072, 0.8222], ["Hf", 0.0034, 0.1898, 0.6879], ["O", 0.1438, 0.8195, 0.9633], ["Hf", 0.278, 0.2565, 0.9345], ["Hf", 0.7056, 0.6765, 0.6922], ["O", 0.1398, 0.8214, 0.9035]]}, "definitions": "The barrier for holes is the channel's valence edge less the insulator's, and that for electrons is the insulator's conduction edge less the channel's. By our own rule, the glass's valence edge passes over one filled level for every 20 anions, which in oxides usually puts it 0.2 to 0.7 eV under the highest, and with nitrogen can put it further. Its conduction edge passes over up to as many empty levels that are spread over fewer than ten atoms.", "run_times": ["r²SCAN and HSE06 on the channel's crystal (8 atoms): 8 s on 16 vCPUs (Intel Xeon).", "melt, quench and vibrations of the glass with PET-MAD, 6 runs (99 atoms): 1,165 to 2,119 s each on 4 vCPUs (AMD EPYC, Intel Xeon).", "r²SCAN relaxation of the glass in the DFT code, 6 runs (99 atoms): 106 to 568 s each on 16 vCPUs (AMD EPYC, Intel Xeon).", "levels of the glass in the DFT code, once with HSE06 and twice with dielectric-dependent PBE0, 6 runs (99 atoms): 459 to 1,024 s each on 16 vCPUs (AMD EPYC, Intel Xeon).", "melt and quench of the insulator on the channel with PET-MAD, 10 runs (273 atoms): 563 to 1,640 s each on 16 vCPUs (AMD EPYC, Intel Xeon).", "r²SCAN relaxation of the stack in the DFT code, 10 runs (369 atoms): 246 to 694 s each on 16 vCPUs (AMD EPYC, Intel Xeon)."]}